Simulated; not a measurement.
{"formula": "BiSiTe3", "space_group": "R-3", "property": "point defect", "of": {"defect": "interstitial H"}, "method": {"name": "DD-RSH-CAM supercell at one k-point, with the atoms held where r²SCAN+rVV10 left them after a search in PBEsol, and corrected for its size", "program": "VASP 6.6.1, with our DFT code for the band gap and the permittivities, and pydefect 0.10.1 for the correction", "known_error": "Hydrogen's levels were 0.13 eV from measured ones on average in eight semiconductors."}, "notes": ["Charges from +1 to −1 were calculated, in a supercell of 50 atoms whose images lie 11.1 Å apart. There, at one mean-value k-point, away from Γ, VASP relaxed 13 defect structures with PBEsol, and then, with r²SCAN+rVV10, the best at each charge that the defect held. A relaxation stops, often at its first step in the second functional, once it is predicted to gain under 4 meV more in the first or 8 meV in the second, and that gain is counted. One that runs out of steps may have up to 50 meV left. The size correction (after Kumagai and Oba) uses a static permittivity of 10 to 33 by axis.", "Only its likeliest places were calculated, so a lower one may have been missed. Only the nearest neighbours are listed, so longer bonds may be left out.", "The remaining notes are on the crystal's structure and ground state.", "The ground state's two gaps alone don't show whether spin–orbit coupling has inverted the bands.", "Without spin–orbit coupling, the gap in r²SCAN+rVV10 of a compound of Pb, Bi or Po can be far wider than the real one, as it is in PbTe and Bi₂Te₃.", "With spin–orbit coupling a gap in r²SCAN+rVV10 is usually too narrow, unless the bands are inverted, so it needn't be nearer the real one than the gap without."], "values": {"host_band_gap_eV": 1.23, "stable_charges": [1, -1], "transition_levels": [{"charges": "+1/-1", "above_valence_band_eV": 0.48, "below_conduction_band_eV": 0.75}]}, "structure": {"cell": {"a": 7.302, "c": 21.84}, "sites": [["Bi", "6c", 0, 0, 0.1671], ["Si", "6c", 0, 0, 0.4471], ["Te", "18f", 0.002, 0.3272, 0.591]], "relaxed_in": "r²SCAN+rVV10", "starting_structure": "a calculated one from the Open Quantum Materials Database"}, "ground_state": {"method": "r²SCAN+rVV10", "program": "our DFT code", "energy_above_hull_meV_per_atom": 0, "magnetic_order": "none"}, "notes_on_the_results": {"notes": ["VASP then ran DD-RSH-CAM on three of the defect's structures and on the perfect cell, with the atoms held. Those are the states that were stable in r²SCAN or might become so, and the hybrid hasn't tested any other charge. The valence-band top is the perfect cell's highest level, moved by r²SCAN's step from its k-point to the true top, and the gap of 1.2 eV is DD-RSH-CAM's by our DFT code. These values leave out spin–orbit coupling, which narrows the ground state's gap by 0.73 eV. DD-RSH-CAM's share of exact exchange falls from 100% at short range to 8% at long range, which is the inverse of the crystal's electronic permittivity, and is half way between at 0.4 Å.", "As the Fermi level rises through the gap, the defect's charge goes from +1 to −1. (+1/−1) lies 0.48 eV above the valence-band top and 0.75 eV below the conduction-band bottom. It takes more than one electron at once (negative U), and there the charge 0 lies 0.46 eV higher by a hydrogen-like estimate.", "Counting from the valence-band top, the study from r²SCAN+rVV10's energies, in HSE06's gap of 1.2 eV, has (+1/−1) at 0.41 eV. That puts (+1/−1) 0.82 eV below HSE06's conduction-band bottom.", "At a charge of +1, it has 2 Te at 1.79 to 2.17 Å. At a charge of −1, it has 1 Si at 1.49 Å."]}, "run_times": {"this_property": ["Our DFT code, r²SCAN DFPT permittivity and Born charges with their ground state (10 atoms, 81 k-points, further k-points of its own for the field's response): 1.7 min on 16 vCPUs (AMD EPYC).", "Our DFT code, RPA@r²SCAN dielectric matrix at one q-point with its ground state (10 atoms, 4 k-points, 1,402 empty bands, 150 eV screening cutoff): 40 s on 16 vCPUs (AMD EPYC).", "Our DFT code, DD-RSH-CAM single point (10 atoms, 4×4×4 k-mesh): 1.7 min on 16 vCPUs (AMD EPYC).", "Our DFT code, DD-RSH-CAM's screened stand-in single point with band energies (10 atoms, 4×4×4 k-mesh, bands at 2 k-points): 2.4 min on 16 vCPUs (AMD EPYC).", "Our DFT code, r²SCAN single point, 2 runs (10 atoms): 7 s (32 k-points) and 12 s (5×5×5 k-mesh) on 4 vCPUs (AMD EPYC).", "Our DFT code, r²SCAN single point with band energies, 3 runs (10 atoms): from 7 s (32 k-points, bands at 4 k-points) to 21 s (32 k-points, bands at 51 k-points) on 4 vCPUs (AMD EPYC), summing to 38 s.", "Our DFT code, HSE06 single point with band energies (10 atoms, 4×4×4 k-mesh, bands at 2 k-points): 1.7 min on 16 vCPUs (AMD EPYC).", "Our DFT code, r²SCAN DFPT Γ-point phonons, permittivity and Born charges with their ground state (10 atoms, 81 k-points, further k-points of its own for the field's response): 97 s on 16 vCPUs (AMD EPYC).", "pydefect, finite-size charge corrections, 16 runs: 2 s each on 4 vCPUs (AMD EPYC), summing to 32 s.", "Its runs, timed or not, include those on the perfect crystal, and the semilocal search for the defect's structures."]}}